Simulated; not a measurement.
{"formula": "Cu2HgSiSeS3", "space_group": "Cm", "property": "lattice thermal conductivity", "of": {"temperature_K": 300}, "method": {"name": "the phonons' Boltzmann equation with three-phonon, four-phonon and isotope scattering, and wave-like tunnelling between branches, on forces from r²SCAN", "program": "The DFT code, phono3py 4.13 and FourPhonon 1.3, with our own scripts for the force constants", "known_error": "In our test of r²SCAN near 300 K on 7 crystals with such strongly damped phonons, it was typically a factor of 1.4 from the measured value, and mostly too low."}, "notes": ["Se and S are ordered here on sites with like surroundings, over which a real sample may mix them at random. The conductivity is the ordered model's. Scattering by disorder is left out, so the disordered alloy's may be several times lower, above all where it mixes unlike masses.", "The conductivity is a mean over directions, for the perfect lattice as it is at 0 K, whether or not that survives to this temperature.", "The force constants were fitted to the forces in 178 randomly displaced supercells, with Born charges found by perturbation theory with r²SCAN.", "The strongest bonds set the cubic forces' share, which says little of a loosely held atom.", "The carriers' medians are weighted by the heat that each mode carries, and that of the free path needn't be the product of the other two. These medians follow whichever modes still carry the heat, so more scattering can raise them.", "Branches are counted from the lowest at each wavevector.", "The phonons' mesh has 1,458 wavevectors, and a listed mode's share of the heat is that of all its equivalent wavevectors together. The modes nearest Γ also stand for the longer waves that the mesh misses, so their shares, and those of the lowest frequencies, depend on the mesh. The four-phonon rates are sampled at random, so the lifetime and share of a mode that is scattered mostly that way can be far off.", "Tunnelling between branches is in the conductivity, and is left out of the shares of the heat and of the medians.", "The grains' walls are taken to scatter every phonon. The values by axis within one grain have the bulk crystal's tunnelling.", "Wavevectors q are in the reciprocal axes of the conventional cell.", "The values leave out spin–orbit coupling.", "The remaining notes are on the crystal's structure and ground state.", "r²SCAN puts Cu's and Ag's filled d levels too high, so such a compound's gap is typically 0.6 to 1.1 eV too narrow, and can close."], "caution": "Some of these results are doubtful; see the notes after them.", "values": {"conductivity_W_per_m_K": 1.3, "conductivity_by_axis_W_per_m_K": {"a": 1.6, "b": 1.4, "c": 1.1}, "principal_conductivities_W_per_m_K": [0.83, 1.4, 1.6], "isotopically_pure_conductivity_W_per_m_K": 1.3, "conductivity_in_100_nm_grains_W_per_m_K": 0.86, "conductivity_by_axis_within_one_100_nm_grain_W_per_m_K": {"a": 1.0, "b": 0.93, "c": 0.78}, "frequency_below_which_heat_is_carried_in_100_nm_grains_cm-1": {"50%": 38, "90%": 94}, "percent_of_heat_by_the_lowest_three_branches_in_100_nm_grains": 58, "lattice_thermal_diffusivity_mm2_per_s": 0.68, "isochoric_heat_capacity_MJ_per_m3_K": 1.87, "heat_carriers": {"median_free_path_nm": 39, "median_speed_km_per_s": 1.8, "median_lifetime_ps": 18, "percent_of_heat_capacity_that_carries_half_the_heat": 0.31}, "frequency_below_which_heat_is_carried_cm-1": {"50%": 27, "90%": 82}, "percent_of_heat_by_frequency_cm-1": {"0 to 20": 30, "20 to 40": 38, "40 to 60": 12, "60 to 80": 9, "80 to 100": 5, "100 to 120": 1, "over 120": 4}, "percent_of_heat_by_branch": {"1": 28, "2": 29, "3": 15, "4": 8, "5": 6, "6": 3, "7 to 24": 11}, "modes_that_carry_the_most_heat": [{"branch": 2, "at": "q = (1/9, 0, 0)", "equivalent_wavevectors": 2, "frequency_cm-1": 13, "speed_km_per_s": 2.1, "lifetime_ps": 180, "percent_of_heat": 4.7}, {"branch": 1, "at": "q = (1/9, 1/9, 0)", "equivalent_wavevectors": 4, "frequency_cm-1": 15, "speed_km_per_s": 2.2, "lifetime_ps": 90, "percent_of_heat": 4.3}, {"branch": 1, "at": "q = (0, 1/9, 0)", "equivalent_wavevectors": 2, "frequency_cm-1": 8, "speed_km_per_s": 1.8, "lifetime_ps": 270, "percent_of_heat": 3.9}, {"branch": 2, "at": "q = (1/9, 0, −1/9)", "equivalent_wavevectors": 2, "frequency_cm-1": 12, "speed_km_per_s": 2.0, "lifetime_ps": 160, "percent_of_heat": 3.8}, {"branch": 1, "at": "q = (1/9, 1/9, −1/9)", "equivalent_wavevectors": 4, "frequency_cm-1": 15, "speed_km_per_s": 2.1, "lifetime_ps": 82, "percent_of_heat": 3.7}, {"branch": 2, "at": "q = (0, 1/9, 0)", "equivalent_wavevectors": 2, "frequency_cm-1": 14, "speed_km_per_s": 2.8, "lifetime_ps": 79, "percent_of_heat": 2.9}, {"branch": 2, "at": "q = (1/9, 1/9, 0)", "equivalent_wavevectors": 4, "frequency_cm-1": 20, "speed_km_per_s": 2.3, "lifetime_ps": 48, "percent_of_heat": 2.5}, {"branch": 2, "at": "q = (1/9, 1/9, −1/9)", "equivalent_wavevectors": 4, "frequency_cm-1": 20, "speed_km_per_s": 2.3, "lifetime_ps": 44, "percent_of_heat": 2.4}], "heat_capacity_weighted_anharmonic_linewidth_percent_of_frequency": 4.2, "cubic_forces_at_classical_thermal_displacements_percent_of_harmonic": 22, "four_phonon_percent_of_heat_carrying_phonons_scattering": 27, "tunnelling_percent_of_conductivity": 9}, "structure": {"cell": {"a": 7.843, "b": 7.825, "c": 6.487, "beta": 126.53}, "sites": [["Cu", "4b", 0, 0.2352, 0], ["Hg", "2a", 0.4923, 0, 0.488], ["Si", "2a", 0.9786, 0, 0.4771], ["Se", "2a", 0.3418, 0, 0.7573], ["S", "2a", 0.8973, 0, 0.7409], ["S", "4b", 0.3579, 0.2832, 0.2236]], "relaxed_in": "r²SCAN", "starting_structure": "a calculated one from the Open Quantum Materials Database"}, "ground_state": {"method": "r²SCAN", "program": "dft", "energy_above_hull_meV_per_atom": 30, "magnetic_order": "none"}, "notes_on_the_results": {"notes": ["The direction of the lowest principal value lies 2° from the normal to a and b.", "The conductivity would be 45% higher without four-phonon scattering, and 1% lower in the relaxation-time approximation.", "Our own correction for the longest sound waves, which phono3py's mesh samples poorly, gives 15% of the conductivity.", "Tunnelling isn't calculated again for the mean values without four-phonon scattering, with one isotope of each element and in grains, but is held at 0.11 W/(m K).", "By the fitted force constants, the lowest optical mode at Γ is 39 cm⁻¹, moving the atoms mostly along b, with 51% of its kinetic energy on Hg, 29% on Cu and 13% on Se; and the lowest mode of the waves that double the cell, at q = (0, 0, 1/2), is 32 cm⁻¹, moving the atoms mostly along b, with 87% of its kinetic energy on Hg. Under 40 cm⁻¹ the fit can be off by tens of cm⁻¹, and can hide a weak instability.", "At 300 K its phonons are strongly damped. Heat then also shifts their frequencies, which is left out, and can change the value by a third or more.", "A separate calculation of its harmonic spectrum, by frozen waves, found no imaginary mode at its own wavevectors."]}, "run_times": {"this_property": ["Drawing of randomly displaced supercells: 2 s on 4 vCPUs (AMD EPYC).", "r²SCAN single point, 74 runs: from 10 s to 34 s (both of those: 40 atoms, 12 k-points) on 16 vCPUs (AMD EPYC), summing to 21 min.", "r²SCAN single point, 108 runs: from 16 s (24 atoms, 12 k-points) to 41 s (32 atoms, 12 k-points) on 4 vCPUs (AMD EPYC), summing to 52 min.", "r²SCAN DFPT permittivity and Born charges with their ground state (8 atoms, 245 k-points, further k-points of its own for the field's response): 94 s on 16 vCPUs (AMD EPYC).", "phono3py and FourPhonon, phonon Boltzmann transport with three-phonon scattering and randomly sampled four-phonon processes, after a fit of force constants to given forces (8 atoms, 1,458 three-phonon q-points): 5.6 min on 16 vCPUs (Intel Xeon).", "Together these used 11 vCPU-hours."]}}